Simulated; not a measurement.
{"formula": "TiAuGaAl", "space_group": "Pmmm", "property": "optical response and colour of a metal", "method": {"name": "r²SCAN", "program": "dft", "known_error": "In our tests on 21 metals, its reflectance near 633 nm missed the measured one by 4 percentage points in the median, but by 19 to 28 in copper, TiN and AuAl₂, and in an earlier test by 38 in VN."}, "notes": ["The spectrum is that of independent particles, without local fields or spin–orbit coupling. The free electrons' damping isn't calculated, but taken as 0.1 eV. The transitions between bands are smeared by 0.1 eV, and their lifetimes, which would smooth peaks and dips, are left out.", "A reflectance is a flat surface's at normal incidence, and the colour is that of its mirror reflection in daylight. They and ε are means over polarisations. The film is free-standing and has that mean ε, and the sunlight is AM1.5G. The sphere is far smaller than the wavelength, and a value for a range is a mean over photon energy.", "r²SCAN puts the filled d bands of Au too high, so any transitions from them begin too low, in a true metal by some tenths of an eV.", "The lowest plasmon is taken as the first energy at which ε₁ rises through zero with an ε₂ under 2, or under 5 if that zero is sharp. The strongest peak of energy loss can lie far higher. Over 8 eV ε₁ often grazes zero, so the plasmon can be many eV wide, and another zero could have counted. Its energy hasn't been tested against measurement."], "structure": {"cell": {"a": 3.851, "b": 3.96, "c": 4.135}, "sites": [["Ti", "1a", 0, 0, 0], ["Au", "1g", 0, 0.5, 0.5], ["Ga", "1f", 0.5, 0.5, 0], ["Al", "1d", 0.5, 0, 0.5]], "relaxed_in": "r²SCAN", "starting_structure": "a calculated one from the Alexandria database"}, "values": {"unscreened_plasma_energy_of_free_electrons_eV": 4.83, "least_unscreened_plasma_energy_over_polarisations_eV": 4.68, "polarisation_of_plasmon_and_onset": "none, as they are those of the mean ε", "lowest_plasmon_eV": 16.14, "interband_onset_eV": null, "reflectance_percent": {"450 nm": 46, "550 nm": 47, "633 nm": 50, "650 nm": 51}, "permittivity_at_633_nm": {"ε1": 2.3, "ε2": 18}, "interband_ε2": {"0.5 eV": 24, "0.75 eV": 18, "1 eV": 20, "1.25 eV": 23, "1.5 eV": 21, "2 eV": 17, "3 eV": 13, "5 eV": 12}, "colour_CIELAB": {"L*": 74, "a*": 0, "b*": 1, "C*": 1}, "sunlight_absorbed_by_an_opaque_piece_percent": 47, "daylight_through_a_10_nm_film_percent": 27, "width_of_hyperbolic_range_eV": 0.0, "absorption_of_a_small_sphere_in_water_um2_per_um3": {"400 to 700 nm": 14, "700 to 1350 nm": 6.0}, "mean_interband_ε2_from_800_to_2500_nm": 21}, "ground_state": {"method": "r²SCAN", "program": "dft", "energy_above_hull_meV_per_atom": 19, "magnetic_order": "none"}, "notes_on_the_results": {"notes": ["The free electrons' plasma energy is 4.83 eV (5.1 along a, 4.7 along b and 4.7 along c). The mean ε₁ first rises through zero at 0.97 eV, but with an ε₂ of 22 that is too damped to count as a plasmon. The lowest zero that is sharp, or has little loss, is the plasmon at 16.14 eV.", "Up to 8 eV, the mean ε₂ of the transitions between bands has local peaks of 23 at 1.2 eV and 20 at 4.0 eV. It is already over 1 at 0.3 eV, the lowest energy that is looked at, so no onset is given. A clear window, in which it stays under 1 just above the plasmon, is looked for only where the plasmon lies under 5 eV.", "At 633 nm, by axis, ε is 7.3 + 13i along a, −1.8 + 18i along b and 1.4 + 21i along c. Depending on the polarisation, it reflects 42% along a, 54% along b and 53% along c, a contrast of 13 points by the unrounded values.", "Between 0.5 and 5 eV, a small sphere of it in water absorbs with its most prominent peak at 3.08 eV, where its cross-section for each volume is 20 μm² per μm³ and ε is 1.7 + 12i for the polarisation that absorbs most. By 5 eV that cross-section has risen further, to 44. The sphere's plasmon needs ε₁ near −3.5 and a small ε₂.", "From 3.94 eV to 4.30 eV, ε₁ is negative for one polarisation and positive for another, and that is the widest of several such stretches. But to count as hyperbolic it has to be larger in size than ε₂ in both, and no such range is 0.05 eV wide. Within that stretch it comes nearest at 4.12 eV, where ε is 2.3 + 22i along a, 2.5 + 18i along b and −2.4 + 17i along c."]}, "run_times": {"this_property": ["r²SCAN single point with independent-particle optics (4 atoms, 896 k-points, 448-point k-mesh for the optics, 50 bands, k·p interpolation between the k-points): 30 s on 4 vCPUs (AMD EPYC)."]}}